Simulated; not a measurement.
{"formula": "SrMoAsO6", "space_group": "P312", "property": "magnetic ordering temperature, exchange couplings and magnons", "method": {"name": "r²SCAN+U (U = 2.7 eV on Mo) fit to collinear orders' energies, with a classical Monte Carlo", "program": "The DFT code and UppASD 6.0.2", "known_error": "On oxides and fluorides with a U it was mostly too low, and came within a quarter of the measured ordering temperature for 7 of 9 in our first test but only 1 of 11 in a second, where it gave 0.1 to 2 times the measured one, and it was far too high for a ferromagnetic iodide."}, "notes": ["These values belong to the calculated collinear order, which may well not be the real one, and another order would have others.", "The couplings are from the energies of collinear orders, with the relaxed crystal held. 16 runs were made, in cells of up to 36 atoms. The k-meshes have 18 to 48 points.", "The model leaves out anisotropy, which can hold a collinear order against a small gain.", "The Curie–Weiss temperature is much rougher than an ordering temperature, and can have the wrong sign where couplings compete.", "A coupling's neighbours are the number of such pairs that an atom of its first site has, on average.", "With the same couplings, quantum spins S would have mean-field and Curie–Weiss temperatures (S + 1)/S times as large as these classical ones.", "With a U the couplings and magnons may still be too strong. Classical spins order too low, which can hide that in the temperature.", "The remaining notes are on the crystal's structure and ground state.", "The gap in r²SCAN+U may be too narrow, but a U on Mo or W can also open a gap in a crystal that is really a metal.", "r²SCAN+U can choose the wrong magnetic order, or give one to a crystal that really has none.", "A U can give moments to a compound with one d electron that really has none, as it does the metal SrVO₃, and VO₂, whose ions really pair."], "caution": "Some of these results are doubtful; see the notes after them.", "structure": {"cell": {"a": 5.12, "c": 5.314}, "sites": [["Sr", "1a", 0, 0, 0], ["Mo", "1d", "1/3", "2/3", 0.5], ["As", "1f", "2/3", "1/3", 0.5], ["O", "6l", 0.4003, 0.0184, 0.3007]], "relaxed_in": "r²SCAN+U (U = 2.7 eV on Mo)", "starting_structure": "a calculated one from the Alexandria database"}, "values": {"neel_temperature_K": null, "mean_field_temperature_K": null, "curie_weiss_temperature_K": -69, "model_keeps_the_order": false, "magnon_bandwidth_meV": null, "mean_spins_with_what_they_induce_μB": {"Mo": 1.0}, "chief_couplings": [{"pair": "Mo–Mo", "distance_Å": 5.12, "neighbours": 6, "spins": "67% opposed", "J_meV": -2.9}, {"pair": "Mo–Mo", "distance_Å": 5.31, "neighbours": 2, "spins": "opposed", "J_meV": -0.16}, {"pair": "Mo–Mo", "distance_Å": 8.87, "neighbours": 6, "spins": "67% opposed", "J_meV": -0.03}]}, "ground_state": {"method": "r²SCAN+U", "program": "dft", "energy_above_hull_meV_per_atom": 72, "magnetic_order": "antiferromagnetic"}, "notes_on_the_results": {"notes": ["They are fitted to E = −Σ J e·e over pairs of unit vectors, so a positive J favours parallel spins. There are 5 couplings, out to 8.9 Å, which take in those of longer bonds. Of the couplings, 2 are too small to tell from none, and taken as none. The fit misses the energies by 0.03 meV per spin, where those energies span 12 meV per spin.", "All of one atom's couplings add up to: Mo +6.19 meV. In such a sum each counts as positive where it favours this order. In the model, parallel spins lie 12 meV per spin above this order, with the structure held.", "Cooled in UppASD, the model ends in a spiral or canted state, 1.3 meV per spin below this order. That gain is 29.8% of the cooled state's energy. In that state the Mo–Mo pairs at 5.12 Å that are parallel in this order have a mean cosine of −0.50, and the Mo–Mo pairs at 5.12 Å that are opposed in this order have a mean cosine of −0.50.", "In a classical Monte Carlo (UppASD) the cooled state orders at 14 K, against 34 K in mean field. Since that state isn't the collinear order that was calculated, neither of its temperatures is given as a value."]}, "run_times": {"this_property": ["r²SCAN+U single point, 6 runs (18 atoms, spin-polarised): from 15 s (48 k-points) to 30 s (36 k-points) on 4 vCPUs (AMD EPYC), summing to 2.1 min.", "r²SCAN+U single point, 10 runs (36 atoms, spin-polarised): from 14 s (18 k-points) to 31 s (24 k-points) on 16 vCPUs (AMD EPYC), summing to 3.4 min.", "UppASD, classical Heisenberg Monte Carlo temperature scan with the model's ground state (2 spins and 14 couplings per cell, supercells of some thousands of spins): 25 s on 16 vCPUs (AMD EPYC).", "Together these used 69 vCPU-minutes."]}}